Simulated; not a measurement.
{"defect": "a vacancy of As", "place": "9.2 Å into the GaAs from interface 1, the (001) interface of GaAs under Al₀.₂₅Ga₀.₇₅As", "stack": "Al₀.₂₅Ga₀.₇₅As on GaAs(001)", "series": ["the As vacancy in a stack of Al₀.₂₅Ga₀.₇₅As on GaAs(001), by its depth at interface 1, the (001) interface of GaAs under Al₀.₂₅Ga₀.₇₅As"], "model": "The clean cell has 192 atoms and is 11.3 × 11.3 Å in the plane. It repeats 18 Å of GaAs and 16 Å of Al₀.₂₅Ga₀.₇₅As, with no vacuum. The cell is a coherent (001) superlattice of 18 Å of GaAs and 16 Å of Al₀.₂₅Ga₀.₇₅As, with GaAs's r²SCAN lattice constant in the plane (a = 5.668 Å). An alloy is ordered, so that each site's four neighbours have their sublattice's mean composition, and its band edges differ somewhat from a random one's. The alloy's cation planes are in turn pure Ga and half Al, so its nearest Al lies 3.5 Å from interface 1 and 0.7 Å from interface 2. It was built from the ideal lattices, and r²SCAN relaxed its atoms and its period.", "method": "Plane-wave PAW DFT in our DFT code, with waves that fade out about a cutoff of 510 eV and end at 561, the one k-point (¼, ¼, ¼) and 0.01 eV of Gaussian smearing. The meta-GGA r²SCAN and the screened hybrid HSE06 each relaxed all the atoms, at a fixed lattice. The learned potential PET-MAD, which knows no charge, relaxed 70 starts near this site and proposed 32 forms. Rough neutral single points, and then the relaxed states' orbitals, suggested which charges could be stable with the Fermi level between about -0.2 and 1.5 eV on HSE06's scale below. No charge past ±4 was tried, nor past ±2 in a cell that differs from the clean one only by an O atom or an added H. r²SCAN relaxed the likeliest forms, and some that were built by rule, with the charge +3, +2, +1, 0, −1, −2, −3 or −4. In each charge that it held, it also relaxed any new form among the lowest two that another learned potential found from those forms and 32 or more distortions. That search had two rounds, whose starts and forms are counted together, repeats included. The second had more and other distortions, and handed up to twice as many forms to r²SCAN. HSE06 relaxed the lowest of them and further starts, with the charge +3, +2, +1, 0, −1, −2 or −3. Each charge's lowest state was then solved again, in every functional, with a free spin and a search for lower electronic states. A charge counts only if it stays at the defect. Its periodic images are removed by this study's own solution of Komsa and Pasquarello's model, with a Gaussian charge and a fitted dipole between layers of calculated permittivity, lined up at the far atoms. As a check, HSE06 relaxed each state again in a cell of twice the area, without that search. A layer's band edges are calculated apart, in the same functional on a k-mesh, and lined up by the potential at its inner atoms. They are the bulk material's, and lack a thin layer's confinement, though a monolayer's are those of the lone sheet. A crystal's have r²SCAN's shift from spin–orbit coupling, which nothing else has, and a glass's lie in the tails of its bands. No energy has vibrations or temperature.", "known_errors": "Against 10 measured levels of dangling bonds at Si and SiC under SiO₂, HSE06 was 0.58 eV off on average (28% of the gap). That failed our check, as it did no better between like cases than predicting no change. On Si its +1/0 levels were on average 0.31 eV too low (28%), and its 0/−1 levels 0.13 eV too high (12%). On SiC those of a C adatom over a second-layer C, which may not be the measured centre, were 2.01 eV too high (62%). Against 46 measured levels of main-group defects in bulk crystals, placed in the middle of such stacks' channels, HSE06 gave a value for 43, and was 0.13 eV off on average (7% of the gap). That missed our marks, but beat predicting no change between like cases. Against 24 measured levels of transition metals placed likewise, HSE06 was 0.18 eV off on average (13% of the gap). That passed our check. Against 7 measured valence offsets of heterojunctions, HSE06 was 0.12 eV off on average (23% of their size). That missed our marks, but beat predicting no change between like cases. HSE06's isotropic hyperfine couplings were a median of 22% from 9 measured ones. That missed our marks, but beat predicting no change between like cases. A 4×4 k-mesh moved r²SCAN's formation energies of seven defects by up to 0.03 eV (about 1%) in a stack on Si that is 12 Å wide, and a Si vacancy's by 0.18 eV (about 5%) in one of 11 Å. The search for forms had one round unless the method says two, and it can miss a lower one, above all in a glass. After one round, a harder search put some charge over 0.1 eV lower in r²SCAN in 18 of 70 random defects, by 0.55 eV on average (19% of those formation energies) and up to 1.3. After two, a third round did so in 8 of 50 others, by 0.47 eV on average (23% of those formation energies) and up to 1.0. A state with fewer than two unpaired electrons had our DFT code's light search for lower electronic states, and its standard one lowered none of 180 such states. In 139 defects, VASP's r²SCAN levels on the same structures differed by 0.02 eV on average (0.8% of the first layer's HSE06 gap).", "notes": ["In HSE06's charge −2 and −3 a neighbouring Ga has moved into the vacant site and left its own, which makes another defect. So a level between such a charge and another joins two different defects.", "A cell of twice the area moves HSE06's energy of charge −2 by +0.25 eV and −3 by +0.22 eV, so the values aren't converged to better than that.", "At a level outside the gap of GaAs, one of the two charges would in time give its carrier to those bands. It stays at the defect here, since this thin cell's gap is wider or its own atoms hold it."], "conventions": "Edges, levels and orbitals count from each functional's own valence edge of GaAs, where that layer comes nearest to the defect. A formation energy has the Fermi level there, and exchanges atoms with grey As. A solid element has its r²SCAN structure, with rVV10 for As, a dense k-mesh, and no spin unless it's Cr, Mn, Fe, Co or Ni. Atoms keep their numbers in the clean stack. The near atoms' places count from the defect's centre, with z across the layers. Each is at its periodic image nearest that, so a bond may cross the cell's edge. An IAO charge is an atom's charge in our DFT code's intrinsic atomic orbitals. A distortion includes any shift of whole layers against each other, which so small a cell can exaggerate.", "the_site_in_the_clean_stack_in_HSE06": {"atoms": [{"atom": "As49", "bonds_angstrom": ["Ga 2.454", "Ga 2.455", "Ga 2.455", "Ga 2.455"], "bond_angles_degrees": [109.4, 109.5, 109.5, 109.5, 109.5, 109.5], "iao_charge": -0.08}], "distances_between_its_neighbours_angstrom": [4.01, 4.01, 4.01, 4.01, 4.01, 4.01]}, "band_edges_eV": {"HSE06": {"GaAs": {"valence": 0.0, "conduction": 1.25}, "Al₀.₂₅Ga₀.₇₅As": {"valence": -0.14, "conduction": 1.43}}, "HISS": {"GaAs": {"valence": 0.0, "conduction": 1.62}, "Al₀.₂₅Ga₀.₇₅As": {"valence": -0.15, "conduction": 1.8}}, "TASK": {"GaAs": {"valence": 0.0, "conduction": 1.56}, "Al₀.₂₅Ga₀.₇₅As": {"valence": -0.16, "conduction": 1.75}}, "r²SCAN": {"GaAs": {"valence": 0.0, "conduction": 0.85}, "Al₀.₂₅Ga₀.₇₅As": {"valence": -0.14, "conduction": 1.06}}, "G₀W₀ from HSE06, in the bulk crystal, on HSE06's scale, with no like correction to the defect's levels": {"known_error": "G₀W₀'s edges aren't shown to be better than the hybrids'. It has no vertex terms or vibrations, its gap of Si is 1.41 eV, or 26% over the 1.12 measured at room temperature, and a start from r²SCAN made seven crystals' gaps 6 to 15% narrower.", "GaAs": {"valence": -0.58, "conduction": 0.91}, "Al₀.₂₅Ga₀.₇₅As": {"valence": -0.73, "conduction": 1.11}}}, "lowest held charges as the Fermi level rises through the gap of GaAs": {"HSE06": ["+1", "−1", "−3"], "HISS": ["+3", "+1", "−1", "−3"], "TASK": ["+1", "−1", "−3"], "r²SCAN": ["+1", "−1", "−3"]}, "charge_transition_levels": [{"charges": "+3/+2", "eV": {"HSE06": 0.09, "HISS": 0.27, "TASK": -0.05, "r²SCAN": -0.16}, "against GaAs": {"in the gap": ["HSE06", "HISS"], "under the valence edge": ["TASK", "r²SCAN"]}, "in_HSE06": {"both_charges_can_be_the_lowest": false, "mass_weighted_distortion_angstrom_root_u": 5.3, "from the edges of GaAs, eV": {"over_valence": 0.09, "under_conduction": 1.16}, "from the edges of Al₀.₂₅Ga₀.₇₅As, eV": {"over_valence": 0.23, "under_conduction": 1.34}, "at the fixed atoms of charge +3": {"vertical_level_eV": 0.42, "relaxation_energy_eV": 0.33}, "eV in a cell of twice the area": 0.13}}, {"charges": "+3/+1", "eV": {"HSE06": -0.07, "HISS": 0.17, "TASK": -0.22, "r²SCAN": -0.28}, "against GaAs": {"under the valence edge": ["HSE06", "TASK", "r²SCAN"], "in the gap": ["HISS"]}, "in_HSE06": {"both_charges_can_be_the_lowest": true, "mass_weighted_distortion_angstrom_root_u": 14.7, "from the edges of GaAs, eV": {"over_valence": -0.07, "under_conduction": 1.32}, "from the edges of Al₀.₂₅Ga₀.₇₅As, eV": {"over_valence": 0.07, "under_conduction": 1.5}, "eV in a cell of twice the area": -0.05}}, {"charges": "+2/+1", "eV": {"HSE06": -0.23, "HISS": 0.07, "TASK": -0.38, "r²SCAN": -0.4}, "against GaAs": {"under the valence edge": ["HSE06", "TASK", "r²SCAN"], "in the gap": ["HISS"]}, "in_HSE06": {"both_charges_can_be_the_lowest": false, "mass_weighted_distortion_angstrom_root_u": 11.6, "from the edges of GaAs, eV": {"over_valence": -0.23, "under_conduction": 1.47}, "from the edges of Al₀.₂₅Ga₀.₇₅As, eV": {"over_valence": -0.09, "under_conduction": 1.66}, "at the fixed atoms of charge +2": {"vertical_level_eV": 0.39, "relaxation_energy_eV": 0.62}, "eV in a cell of twice the area": -0.22}}, {"charges": "+1/0", "eV": {"HSE06": 0.75, "HISS": 1.01, "TASK": 0.68, "r²SCAN": 0.48}, "against GaAs": {"in the gap": ["HSE06", "HISS", "TASK", "r²SCAN"]}, "in_HSE06": {"both_charges_can_be_the_lowest": false, "from the edges of GaAs, eV": {"over_valence": 0.75, "under_conduction": 0.5}, "from the edges of Al₀.₂₅Ga₀.₇₅As, eV": {"over_valence": 0.89, "under_conduction": 0.68}, "at the fixed atoms of charge +1": {"vertical_level_eV": 1.15, "relaxation_energy_eV": 0.4}, "at the fixed atoms of charge 0": {"vertical_level_eV": 0.36, "relaxation_energy_eV": 0.39}, "eV in a cell of twice the area": 0.83}}, {"charges": "+1/−1", "eV": {"HSE06": 0.67, "HISS": 0.96, "TASK": 0.63, "r²SCAN": 0.45}, "against GaAs": {"in the gap": ["HSE06", "HISS", "TASK", "r²SCAN"]}, "in_HSE06": {"both_charges_can_be_the_lowest": true, "mass_weighted_distortion_angstrom_root_u": 14.1, "note": "The two charges differ in their bonds, so the distortion and any relaxation energy include that rebonding, which may have a barrier.", "from the edges of GaAs, eV": {"over_valence": 0.67, "under_conduction": 0.57}, "from the edges of Al₀.₂₅Ga₀.₇₅As, eV": {"over_valence": 0.81, "under_conduction": 0.76}, "eV in a cell of twice the area": 0.65}}, {"charges": "0/−1", "eV": {"HSE06": 0.6, "HISS": 0.92, "TASK": 0.58, "r²SCAN": 0.42}, "against GaAs": {"in the gap": ["HSE06", "HISS", "TASK", "r²SCAN"]}, "in_HSE06": {"both_charges_can_be_the_lowest": false, "mass_weighted_distortion_angstrom_root_u": 11.8, "note": "The two charges differ in their bonds, so the distortion and any relaxation energy include that rebonding, which may have a barrier.", "from the edges of GaAs, eV": {"over_valence": 0.6, "under_conduction": 0.65}, "from the edges of Al₀.₂₅Ga₀.₇₅As, eV": {"over_valence": 0.74, "under_conduction": 0.83}, "at the fixed atoms of charge 0": {"vertical_level_eV": 1.08, "relaxation_energy_eV": 0.48}, "at the fixed atoms of charge −1": {"vertical_level_eV": 0.12, "relaxation_energy_eV": 0.48}, "eV in a cell of twice the area": 0.47}}, {"charges": "−1/−2", "eV": {"HSE06": 1.18, "HISS": 1.26, "TASK": 1.0, "r²SCAN": 0.74}, "against GaAs": {"in the gap": ["HSE06", "HISS", "TASK", "r²SCAN"]}, "in_HSE06": {"both_charges_can_be_the_lowest": false, "note": "The two charges differ in their bonds, so the distortion and any relaxation energy include that rebonding, which may have a barrier.", "from the edges of GaAs, eV": {"over_valence": 1.18, "under_conduction": 0.07}, "from the edges of Al₀.₂₅Ga₀.₇₅As, eV": {"over_valence": 1.32, "under_conduction": 0.25}, "at the fixed atoms of charge −1": {"vertical_level_eV": 1.6, "relaxation_energy_eV": 0.42}, "at the fixed atoms of charge −2": {"vertical_level_eV": 0.39, "relaxation_energy_eV": 0.79}, "eV in a cell of twice the area": 1.44}}, {"charges": "−1/−3", "eV": {"HSE06": 0.95, "HISS": 1.04, "TASK": 0.78, "r²SCAN": 0.62}, "against GaAs": {"in the gap": ["HSE06", "HISS", "TASK", "r²SCAN"]}, "in_HSE06": {"both_charges_can_be_the_lowest": true, "mass_weighted_distortion_angstrom_root_u": 21.5, "note": "The two charges differ in their bonds, so the distortion and any relaxation energy include that rebonding, which may have a barrier.", "from the edges of GaAs, eV": {"over_valence": 0.95, "under_conduction": 0.3}, "from the edges of Al₀.₂₅Ga₀.₇₅As, eV": {"over_valence": 1.09, "under_conduction": 0.48}, "eV in a cell of twice the area": 1.07}}, {"charges": "−2/−3", "eV": {"HSE06": 0.72, "HISS": 0.81, "TASK": 0.57, "r²SCAN": 0.5}, "against GaAs": {"in the gap": ["HSE06", "HISS", "TASK", "r²SCAN"]}, "in_HSE06": {"both_charges_can_be_the_lowest": false, "from the edges of GaAs, eV": {"over_valence": 0.72, "under_conduction": 0.53}, "from the edges of Al₀.₂₅Ga₀.₇₅As, eV": {"over_valence": 0.86, "under_conduction": 0.71}, "at the fixed atoms of charge −2": {"vertical_level_eV": 0.99, "relaxation_energy_eV": 0.27}, "at the fixed atoms of charge −3": {"vertical_level_eV": 0.57, "relaxation_energy_eV": 0.15}, "eV in a cell of twice the area": 0.69}}], "U = E(q+1) + E(q−1) − 2E(q), in eV, by q": {"+2": {"HSE06": -0.32, "HISS": -0.2, "TASK": -0.33, "r²SCAN": -0.24}, "+1": {"HSE06": 0.98, "HISS": 0.93, "TASK": 1.06, "r²SCAN": 0.88}, "0": {"HSE06": -0.15, "HISS": -0.09, "TASK": -0.1, "r²SCAN": -0.07}, "−1": {"HSE06": 0.59, "HISS": 0.35, "TASK": 0.42, "r²SCAN": 0.33}, "−2": {"HSE06": -0.46, "HISS": -0.45, "TASK": -0.42, "r²SCAN": -0.24}}, "charge_states": [{"charge": "+3", "formation_energy_eV": {"HSE06": 3.14, "HISS": 2.99, "r²SCAN": 3.81}, "in_HSE06": {"net_spin_moment_mu_B": 0, "atoms": [{"atom": "Ga41", "bonds_angstrom": {"As39": 2.389, "As33": 2.389, "As55": 2.397}, "bond_angles_degrees": [118.1, 118.7, 118.7], "iao_charge": 0.25, "iao_charge_in_the_clean_stack": 0.08}, {"atom": "Ga46", "bonds_angstrom": {"As34": 2.389, "As37": 2.389, "As54": 2.397}, "bond_angles_degrees": [118.0, 118.7, 118.7], "iao_charge": 0.25, "iao_charge_in_the_clean_stack": 0.08}, {"atom": "Ga58", "bonds_angstrom": {"As66": 2.39, "As71": 2.39, "As56": 2.4}, "bond_angles_degrees": [118.4, 118.4, 118.5], "iao_charge": 0.24, "iao_charge_in_the_clean_stack": 0.08}, {"atom": "Ga61", "bonds_angstrom": {"As69": 2.39, "As65": 2.391, "As53": 2.4}, "bond_angles_degrees": [118.4, 118.4, 118.5], "iao_charge": 0.24, "iao_charge_in_the_clean_stack": 0.08}], "distances_across_the_defect_angstrom": {"Ga58–Ga61": 4.85, "Ga41–Ga46": 4.87, "Ga46–Ga58": 4.89, "Ga46–Ga61": 4.89, "Ga41–Ga58": 4.89, "Ga41–Ga61": 4.89}, "largest_move_of_a_host_atom_angstrom": {"within 5 Å": 0.54, "beyond": 0.07}, "localised_orbitals": [{"eV": 0.45, "spin": "both", "filling": 0.0, "share_on_the_near_atoms": 0.7, "largest_shares": {"Ga58": 0.15, "Ga61": 0.15, "Ga41": 0.11, "Ga46": 0.11}}, {"eV": 1.21, "spin": "both", "filling": 0.0, "share_on_the_near_atoms": 0.57, "largest_shares": {"Ga46": 0.19, "Ga41": 0.19, "Ga44": 0.04, "Ga47": 0.04}}, {"eV": 1.38, "spin": "both", "filling": 0.0, "share_on_the_near_atoms": 0.46, "largest_shares": {"Ga46": 0.1, "Ga41": 0.1, "Ga61": 0.06, "Ga58": 0.06}}], "included_correction_for_periodic_images_eV": 0.35, "near_atoms_angstrom": {"Ga58": [-1.71, 1.71, 1.74], "Ga61": [1.71, -1.71, 1.74], "Ga46": [1.72, 1.72, -1.74], "Ga41": [-1.72, -1.72, -1.74], "As53": [2.86, -2.86, -0.04], "As56": [-2.86, 2.86, -0.04], "As54": [2.86, 2.86, 0.04], "As55": [-2.86, -2.86, 0.04], "As66": [0.05, 2.86, 2.88], "As69": [2.86, 0.05, 2.88], "As71": [-2.86, -0.05, 2.88], "As65": [-0.05, -2.86, 2.88], "As34": [-0.04, 2.86, -2.89], "As39": [-2.86, 0.04, -2.89], "As37": [2.86, -0.04, -2.89], "As33": [0.04, -2.86, -2.89], "Ga29": [1.4, -1.4, -4.35]}}, "change of HSE06's formation energy in a cell of twice the area, eV": -0.01}, {"charge": "+2", "formation_energy_eV": {"HSE06": 3.23, "HISS": 3.27, "r²SCAN": 3.65}, "in_HSE06": {"net_spin_moment_mu_B": 1, "atoms": [{"atom": "Ga41", "bonds_angstrom": {"As39": 2.402, "As33": 2.402, "As55": 2.402}, "bond_angles_degrees": [116.1, 117.0, 117.0], "iao_charge": 0.2, "iao_charge_in_the_clean_stack": 0.08}, {"atom": "Ga46", "bonds_angstrom": {"As34": 2.402, "As54": 2.402, "As37": 2.402}, "bond_angles_degrees": [116.0, 117.1, 117.1], "iao_charge": 0.2, "iao_charge_in_the_clean_stack": 0.08}, {"atom": "Ga58", "bonds_angstrom": {"As66": 2.42, "As71": 2.42, "As56": 2.433}, "bond_angles_degrees": [112.9, 112.9, 113.7], "iao_charge": 0.1, "iao_charge_in_the_clean_stack": 0.08}, {"atom": "Ga61", "bonds_angstrom": {"As69": 2.42, "As65": 2.42, "As53": 2.433}, "bond_angles_degrees": [112.9, 112.9, 113.8], "iao_charge": 0.1, "iao_charge_in_the_clean_stack": 0.08}], "distances_across_the_defect_angstrom": {"Ga58–Ga61": 4.23, "Ga41–Ga58": 4.46, "Ga41–Ga61": 4.46, "Ga46–Ga58": 4.46, "Ga46–Ga61": 4.46, "Ga41–Ga46": 4.64}, "largest_move_of_a_host_atom_angstrom": {"within 5 Å": 0.38, "beyond": 0.05}, "hirshfeld_spins": {"Ga58": 0.21, "Ga61": 0.21, "Ga41": 0.09, "Ga46": 0.08}, "hyperfine_couplings_MHz": [{"atom": "Ga58", "isotope": "Ga-69", "isotropic": 211.3, "principal_values": [171.2, 171.8, 291.0]}, {"atom": "Ga61", "isotope": "Ga-69", "isotropic": 210.0, "principal_values": [170.0, 170.5, 289.5]}, {"atom": "Ga41", "isotope": "Ga-69", "isotropic": 23.1, "principal_values": [9.8, 10.0, 49.4]}, {"atom": "Ga46", "isotope": "Ga-69", "isotropic": 22.5, "principal_values": [9.6, 9.8, 48.2]}], "localised_orbitals": [{"eV": -0.34, "spin": "up", "filling": 1.0, "share_on_the_near_atoms": 0.67, "largest_shares": {"Ga58": 0.16, "Ga61": 0.16, "Ga41": 0.07, "Ga46": 0.07}}, {"eV": 0.39, "spin": "down", "filling": 0.0, "share_on_the_near_atoms": 0.72, "largest_shares": {"Ga58": 0.17, "Ga61": 0.17, "Ga41": 0.1, "Ga46": 0.1}}, {"eV": 1.17, "spin": "up", "filling": 0.0, "share_on_the_near_atoms": 0.6, "largest_shares": {"Ga46": 0.19, "Ga41": 0.19, "Ga44": 0.04, "Ga47": 0.04}}, {"eV": 1.28, "spin": "up", "filling": 0.0, "share_on_the_near_atoms": 0.64, "largest_shares": {"Ga41": 0.16, "Ga46": 0.16, "Ga58": 0.08, "Ga61": 0.03}}], "included_correction_for_periodic_images_eV": 0.16, "near_atoms_angstrom": {"Ga58": [-1.5, 1.5, 1.54], "Ga61": [1.5, -1.5, 1.54], "Ga41": [-1.64, -1.64, -1.63], "Ga46": [1.64, 1.64, -1.63], "As53": [2.82, -2.82, -0.02], "As56": [-2.82, 2.82, -0.02], "As66": [0.03, 2.84, 2.85], "As71": [-2.84, -0.03, 2.85], "As65": [-0.03, -2.84, 2.85], "As69": [2.84, 0.03, 2.85], "As34": [-0.03, 2.85, -2.86], "As39": [-2.85, 0.03, -2.86], "As37": [2.85, -0.03, -2.86], "As33": [0.03, -2.85, -2.86], "As55": [-2.86, -2.86, 0.04], "As54": [2.86, 2.86, 0.04], "Ga29": [1.4, -1.4, -4.31]}}, "change of HSE06's formation energy in a cell of twice the area, eV": 0.02}, {"charge": "+1", "formation_energy_eV": {"HSE06": 3.01, "HISS": 3.34, "r²SCAN": 3.25}, "in_HSE06": {"net_spin_moment_mu_B": 0, "atoms": [{"atom": "Ga41", "bonds_angstrom": {"As55": 2.498, "As39": 2.504, "As33": 2.601}, "bond_angles_degrees": [97.2, 97.3, 104.4], "iao_charge": 0.0, "iao_charge_in_the_clean_stack": 0.08}, {"atom": "Ga46", "bonds_angstrom": {"As37": 2.395, "As34": 2.396, "As54": 2.399}, "bond_angles_degrees": [116.7, 117.8, 117.9], "iao_charge": 0.23, "iao_charge_in_the_clean_stack": 0.08}, {"atom": "Ga58", "bonds_angstrom": {"As71": 2.495, "As56": 2.507, "As66": 2.6}, "bond_angles_degrees": [96.9, 97.1, 104.7], "iao_charge": -0.01, "iao_charge_in_the_clean_stack": 0.08}, {"atom": "Ga61", "bonds_angstrom": {"As65": 2.399, "As69": 2.402, "As53": 2.404}, "bond_angles_degrees": [115.3, 117.1, 117.3], "iao_charge": 0.2, "iao_charge_in_the_clean_stack": 0.08}], "distances_across_the_defect_angstrom": {"Ga41–Ga58": 2.95, "Ga41–Ga61": 4.04, "Ga58–Ga61": 4.05, "Ga41–Ga46": 4.12, "Ga46–Ga58": 4.13, "Ga46–Ga61": 4.72}, "largest_move_of_a_host_atom_angstrom": {"within 5 Å": 0.53, "beyond": 0.16}, "localised_orbitals": [{"eV": 1.13, "spin": "both", "filling": 0.0, "share_on_the_near_atoms": 0.59, "largest_shares": {"Ga41": 0.12, "Ga46": 0.12, "Ga58": 0.08, "Ga61": 0.06}}, {"eV": 1.38, "spin": "both", "filling": 0.0, "share_on_the_near_atoms": 0.6, "largest_shares": {"Ga46": 0.16, "Ga58": 0.12, "Ga41": 0.1, "As71": 0.04}}, {"eV": 1.57, "spin": "both", "filling": 0.0, "share_on_the_near_atoms": 0.63, "largest_shares": {"Ga61": 0.27, "Ga46": 0.07, "As65": 0.05}}], "included_correction_for_periodic_images_eV": 0.05, "near_atoms_angstrom": {"Ga41": [-1.34, -1.05, -1.05], "Ga58": [-1.36, 1.03, 1.05], "Ga61": [1.61, -1.65, 1.64], "Ga46": [1.67, 1.7, -1.68], "As66": [-0.07, 2.63, 2.65], "As33": [-0.06, -2.64, -2.65], "As39": [-2.81, 0.03, -2.77], "As55": [-2.8, -2.78, 0.01], "As56": [-2.81, 2.78, -0.01], "As71": [-2.81, -0.03, 2.78], "As69": [2.85, 0.02, 2.84], "As53": [2.85, -2.85, -0.03], "As37": [2.86, -0.02, -2.86], "As54": [2.87, 2.87, 0.03], "As34": [-0.04, 2.88, -2.87], "As65": [-0.05, -2.89, 2.86], "Ga29": [1.36, -1.41, -4.23]}}, "change of HSE06's formation energy in a cell of twice the area, eV": 0.03}, {"charge": "0", "formation_energy_eV": {"HSE06": 3.76, "HISS": 4.35, "r²SCAN": 3.74}, "in_HSE06": {"net_spin_moment_mu_B": 1, "atoms": [{"atom": "Ga41", "bonds_angstrom": {"As55": 2.484, "As39": 2.496, "As33": 2.586}, "bond_angles_degrees": [98.8, 98.9, 106.9], "iao_charge": 0.01, "iao_charge_in_the_clean_stack": 0.08}, {"atom": "Ga46", "bonds_angstrom": {"As54": 2.463, "As34": 2.484, "As37": 2.508}, "bond_angles_degrees": [103.9, 104.2, 107.9], "iao_charge": 0.0, "iao_charge_in_the_clean_stack": 0.08}, {"atom": "Ga58", "bonds_angstrom": {"As56": 2.524, "As71": 2.572, "As66": 2.653}, "bond_angles_degrees": [92.0, 94.8, 99.9], "iao_charge": -0.01, "iao_charge_in_the_clean_stack": 0.08}, {"atom": "Ga61", "bonds_angstrom": {"As53": 2.401, "As69": 2.402, "As65": 2.407}, "bond_angles_degrees": [116.2, 116.4, 117.4], "iao_charge": 0.2, "iao_charge_in_the_clean_stack": 0.08}], "distances_across_the_defect_angstrom": {"Ga41–Ga58": 2.9, "Ga46–Ga58": 3.32, "Ga41–Ga46": 3.68, "Ga58–Ga61": 3.98, "Ga41–Ga61": 4.12, "Ga46–Ga61": 4.21}, "largest_move_of_a_host_atom_angstrom": {"within 5 Å": 0.7, "beyond": 0.18}, "hirshfeld_spins": {"Ga46": 0.3, "Ga41": 0.12, "As54": 0.06, "As34": 0.05}, "hyperfine_couplings_MHz": [{"atom": "Ga46", "isotope": "Ga-69", "isotropic": 1763.8, "principal_values": [1703.5, 1706.8, 1880.9]}, {"atom": "Ga41", "isotope": "Ga-69", "isotropic": 953.2, "principal_values": [930.9, 937.5, 991.2]}, {"atom": "Ga58", "isotope": "Ga-69", "isotropic": -197.8, "principal_values": [-213.3, -201.7, -178.3]}, {"atom": "As55", "isotope": "As-75", "isotropic": 171.3, "principal_values": [158.5, 162.5, 192.8]}], "localised_orbitals": [{"eV": 0.37, "spin": "up", "filling": 1.0, "share_on_the_near_atoms": 0.65, "largest_shares": {"Ga46": 0.23, "Ga41": 0.1, "As54": 0.06, "Ga58": 0.05}}, {"eV": 1.09, "spin": "down", "filling": 0.0, "share_on_the_near_atoms": 0.63, "largest_shares": {"Ga46": 0.19, "Ga41": 0.12, "Ga58": 0.06, "As54": 0.05}}, {"eV": 1.41, "spin": "up", "filling": 0.0, "share_on_the_near_atoms": 0.58, "largest_shares": {"Ga58": 0.13, "Ga41": 0.12, "Ga46": 0.06, "Ga61": 0.04}}, {"eV": 1.54, "spin": "down", "filling": 0.0, "share_on_the_near_atoms": 0.56, "largest_shares": {"Ga58": 0.1, "Ga46": 0.1, "Ga41": 0.1, "As71": 0.04}}], "included_correction_for_periodic_images_eV": 0.0, "near_atoms_angstrom": {"Ga58": [-1.23, 1.01, 0.89], "Ga41": [-1.41, -1.1, -1.08], "Ga46": [1.28, 1.41, -1.25], "Ga61": [1.65, -1.64, 1.63], "As66": [-0.06, 2.63, 2.63], "As33": [-0.06, -2.65, -2.66], "As71": [-2.74, 0.0, 2.71], "As37": [2.76, 0.05, -2.75], "As56": [-2.78, 2.77, -0.04], "As39": [-2.83, 0.04, -2.79], "As55": [-2.83, -2.82, 0.01], "As34": [0.0, 2.84, -2.81], "As54": [2.85, 2.85, 0.0], "As65": [-0.03, -2.88, 2.84], "As69": [2.88, 0.03, 2.84], "As53": [2.87, -2.86, -0.04], "Ga29": [1.39, -1.38, -4.19]}}, "change of HSE06's formation energy in a cell of twice the area, eV": 0.11, "higher_forms_without_the_electronic_search": {"r²SCAN": [{"eV_higher": 0.1, "net_spin_moment_mu_B": 1}, {"eV_higher": 0.2, "net_spin_moment_mu_B": 1}]}}, {"charge": "−1", "formation_energy_eV": {"HSE06": 4.36, "HISS": 5.26, "r²SCAN": 4.15}, "in_HSE06": {"net_spin_moment_mu_B": 0, "atoms": [{"atom": "Ga41", "bonds_angstrom": {"As55": 2.474, "As39": 2.492, "As33": 2.682, "Ga46": 2.793}, "bond_angles_degrees": [95.6, 95.6, 102.5, 103.7, 107.3, 148.0], "iao_charge": 0.01, "iao_charge_in_the_clean_stack": 0.08}, {"atom": "Ga46", "bonds_angstrom": {"As71": 2.479, "As56": 2.49, "As66": 2.699, "Ga41": 2.793}, "bond_angles_degrees": [94.2, 95.4, 103.2, 103.7, 107.2, 148.9], "iao_charge": 0.03, "iao_charge_in_the_clean_stack": 0.08}, {"atom": "Ga58", "bonds_angstrom": {"As54": 2.474, "As37": 2.492, "As34": 2.681, "Ga61": 2.792}, "bond_angles_degrees": [95.6, 95.6, 102.5, 103.7, 107.3, 148.0], "iao_charge": 0.01, "iao_charge_in_the_clean_stack": 0.08}, {"atom": "Ga61", "bonds_angstrom": {"As69": 2.479, "As53": 2.49, "As65": 2.7, "Ga58": 2.792}, "bond_angles_degrees": [94.2, 95.3, 103.2, 103.7, 107.2, 148.9], "iao_charge": 0.03, "iao_charge_in_the_clean_stack": 0.08}, {"atom": "As34", "bonds_angstrom": {"Ga26": 2.457, "Ga42": 2.457, "Ga30": 2.506, "Ga58": 2.681}, "bond_angles_degrees": [102.3, 103.5, 105.2, 113.7, 114.0, 116.7], "iao_charge": -0.08, "iao_charge_in_the_clean_stack": -0.08}, {"atom": "As37", "bonds_angstrom": {"Ga43": 2.441, "Ga29": 2.445, "Ga28": 2.448, "Ga58": 2.492}, "bond_angles_degrees": [99.7, 108.3, 108.9, 109.7, 110.5, 119.0], "iao_charge": -0.08, "iao_charge_in_the_clean_stack": -0.08}, {"atom": "As54", "bonds_angstrom": {"Ga60": 2.44, "Ga44": 2.44, "Ga62": 2.445, "Ga58": 2.474}, "bond_angles_degrees": [98.6, 107.3, 109.9, 110.0, 110.0, 120.3], "iao_charge": -0.09, "iao_charge_in_the_clean_stack": -0.08}, {"atom": "As56", "bonds_angstrom": {"Ga48": 2.442, "Ga42": 2.446, "Ga64": 2.463, "Ga46": 2.49}, "bond_angles_degrees": [98.9, 108.8, 108.8, 109.5, 110.3, 120.0], "iao_charge": -0.08, "iao_charge_in_the_clean_stack": -0.08}], "distances_across_the_defect_angstrom": {"Ga58–Ga61": 2.79, "Ga41–Ga46": 2.79, "Ga46–Ga61": 3.57, "Ga41–Ga61": 3.59, "Ga46–Ga58": 3.59, "Ga41–Ga58": 3.64}, "new_bonds_angstrom": {"As34–Ga58": 2.68, "As37–Ga58": 2.49, "Ga41–Ga46": 2.79, "Ga46–As56": 2.49, "Ga46–As66": 2.7, "Ga46–As71": 2.48, "As54–Ga58": 2.47, "Ga58–Ga61": 2.79}, "broken_bonds_angstrom": {"As34–Ga46": 4.25, "As37–Ga46": 5.85, "Ga46–As54": 4.85, "As56–Ga58": 4.8, "Ga58–As66": 4.23, "Ga58–As71": 5.87}, "largest_move_of_a_host_atom_angstrom": {"within 5 Å": 3.81, "beyond": 0.19}, "localised_orbitals": [{"eV": 0.15, "spin": "both", "filling": 1.0, "share_on_the_near_atoms": 0.56, "largest_shares": {"Ga58": 0.08, "Ga41": 0.08, "Ga46": 0.05, "Ga61": 0.05}}, {"eV": 1.64, "spin": "both", "filling": 0.0, "share_on_the_near_atoms": 0.51, "largest_shares": {"Ga58": 0.09, "Ga61": 0.09, "Ga41": 0.07, "Ga46": 0.05}}, {"eV": 1.69, "spin": "both", "filling": 0.0, "share_on_the_near_atoms": 0.58, "largest_shares": {"Ga46": 0.12, "Ga41": 0.09, "Ga61": 0.08, "Ga58": 0.06}}], "included_correction_for_periodic_images_eV": 0.01, "near_atoms_angstrom": {"Ga61": [1.5, -0.96, 0.98], "Ga46": [-1.5, 0.96, 0.98], "Ga41": [-1.51, -1.02, -0.98], "Ga58": [1.51, 1.02, -0.98], "As65": [0.1, -2.61, 2.6], "As66": [-0.1, 2.61, 2.6], "As34": [0.09, 2.62, -2.6], "As33": [-0.09, -2.62, -2.6], "As53": [2.85, -2.8, -0.03], "As56": [-2.85, 2.8, -0.03], "As39": [-2.86, 0.02, -2.79], "As37": [2.86, -0.02, -2.79], "As69": [2.86, 0.03, 2.8], "As71": [-2.86, -0.03, 2.8], "As54": [2.87, 2.83, 0.02], "As55": [-2.87, -2.83, 0.02], "Ga26": [-1.39, 1.42, -4.15], "Ga29": [1.39, -1.42, -4.15], "Ga62": [1.38, 4.18, 1.4], "Ga42": [-1.37, 4.19, -1.4], "Ga60": [4.31, 1.46, 1.43], "Ga48": [-4.31, 1.46, -1.45], "Ga43": [4.31, -1.46, -1.45], "Ga30": [1.39, 4.15, -4.1], "Ga28": [4.23, 1.42, -4.22], "Ga64": [-4.21, 4.26, 1.41], "Ga44": [4.22, 4.28, -1.41]}}, "change of HSE06's formation energy in a cell of twice the area, eV": -0.01, "higher_forms_without_the_electronic_search": {"HSE06": [{"eV_higher": 0.06, "net_spin_moment_mu_B": 0, "new_bonds_angstrom": {"Ga41–Ga58": 2.65, "Ga46–Ga58": 2.65}, "broken_bonds_angstrom": {"Ga58–As66": 2.88, "Ga58–As71": 2.88}}], "r²SCAN": [{"eV_higher": 0.18, "net_spin_moment_mu_B": 0, "new_bonds_angstrom": {"Ga41–Ga46": 2.78}}, {"eV_higher": 0.32, "net_spin_moment_mu_B": 0, "new_bonds_angstrom": {"Ga46–Ga58": 2.63, "Ga58–Ga61": 2.66}, "broken_bonds_angstrom": {"As56–Ga58": 2.99, "Ga58–As71": 2.9}}]}}, {"charge": "−2", "formation_energy_eV": {"HSE06": 5.54, "HISS": 6.52, "r²SCAN": 4.9}, "in_HSE06": {"net_spin_moment_mu_B": 1, "atoms": [{"atom": "Ga41", "bonds_angstrom": {"As55": 2.426, "Ga61": 2.475, "As33": 2.481, "As39": 2.515}, "bond_angles_degrees": [104.8, 107.2, 107.4, 111.6, 111.9, 113.6], "iao_charge": -0.02, "iao_charge_in_the_clean_stack": 0.08}, {"atom": "Ga46", "bonds_angstrom": {"As54": 2.426, "Ga61": 2.474, "As37": 2.481, "As34": 2.515}, "bond_angles_degrees": [104.8, 107.2, 107.4, 111.7, 111.9, 113.6], "iao_charge": -0.02, "iao_charge_in_the_clean_stack": 0.08}, {"atom": "Ga58", "bonds_angstrom": {"As71": 2.447, "As66": 2.447, "As56": 2.485, "Ga61": 2.642}, "bond_angles_degrees": [107.8, 107.9, 108.4, 108.4, 111.2, 113.2], "iao_charge": 0.04, "iao_charge_in_the_clean_stack": 0.08}, {"atom": "Ga61", "bonds_angstrom": {"Ga46": 2.474, "Ga41": 2.475, "Ga58": 2.642}, "bond_angles_degrees": [103.9, 104.0, 111.2], "iao_charge": 0.0, "iao_charge_in_the_clean_stack": 0.08}, {"atom": "As53", "bonds_angstrom": {"Ga45": 2.431, "Ga43": 2.432, "Ga59": 2.473}, "bond_angles_degrees": [101.6, 101.6, 105.1], "iao_charge": -0.14, "iao_charge_in_the_clean_stack": -0.08}, {"atom": "As65", "bonds_angstrom": {"Ga73": 2.431, "Ga57": 2.439, "Ga77": 2.456}, "bond_angles_degrees": [100.3, 101.4, 103.0], "iao_charge": -0.16, "iao_charge_in_the_clean_stack": -0.08}, {"atom": "As69", "bonds_angstrom": {"Ga78": 2.431, "Ga60": 2.439, "Ga75": 2.457}, "bond_angles_degrees": [100.3, 101.4, 103.1], "iao_charge": -0.16, "iao_charge_in_the_clean_stack": -0.08}], "distances_across_the_defect_angstrom": {"Ga46–Ga61": 2.47, "Ga41–Ga61": 2.47, "Ga58–Ga61": 2.64, "Ga41–Ga58": 4.03, "Ga46–Ga58": 4.03, "Ga41–Ga46": 4.08}, "new_bonds_angstrom": {"Ga41–Ga61": 2.47, "Ga46–Ga61": 2.47, "Ga58–Ga61": 2.64}, "broken_bonds_angstrom": {"As53–Ga61": 3.46, "Ga61–As65": 3.47, "Ga61–As69": 3.47}, "largest_move_of_a_host_atom_angstrom": {"within 5 Å": 2.16, "beyond": 0.21}, "hirshfeld_spins": {"Ga61": 0.19, "Ga58": 0.17, "As53": 0.06, "Ga41": 0.04}, "hyperfine_couplings_MHz": [{"atom": "Ga58", "isotope": "Ga-69", "isotropic": 320.4, "principal_values": [263.4, 264.8, 433.0]}, {"atom": "Ga61", "isotope": "Ga-69", "isotropic": -151.8, "principal_values": [-218.2, -216.6, -20.6]}, {"atom": "As53", "isotope": "As-75", "isotropic": 141.6, "principal_values": [119.4, 120.6, 184.9]}, {"atom": "Ga41", "isotope": "Ga-69", "isotropic": 131.8, "principal_values": [118.0, 120.2, 157.1]}], "localised_orbitals": [{"eV": 0.17, "spin": "up", "filling": 1.0, "share_on_the_near_atoms": 0.53, "largest_shares": {"Ga61": 0.09, "As65": 0.09, "As69": 0.09, "Ga46": 0.07}}, {"eV": 0.23, "spin": "down", "filling": 1.0, "share_on_the_near_atoms": 0.56, "largest_shares": {"Ga61": 0.1, "Ga46": 0.08, "Ga41": 0.08, "As65": 0.08}}, {"eV": 0.42, "spin": "up", "filling": 1.0, "share_on_the_near_atoms": 0.56, "largest_shares": {"Ga61": 0.1, "As53": 0.1, "Ga58": 0.09, "As69": 0.03}}, {"eV": 0.99, "spin": "down", "filling": 0.0, "share_on_the_near_atoms": 0.68, "largest_shares": {"Ga61": 0.17, "Ga58": 0.16, "Ga41": 0.05, "As53": 0.05}}, {"eV": 2.15, "spin": "up", "filling": 0.0, "share_on_the_near_atoms": 0.5, "largest_shares": {"Ga61": 0.23, "Ga58": 0.04, "Ga46": 0.04, "Ga41": 0.04}}], "included_correction_for_periodic_images_eV": 0.06, "near_atoms_angstrom": {"Ga61": [0.21, -0.21, 0.13], "Ga46": [1.54, 1.35, -1.26], "Ga41": [-1.35, -1.54, -1.26], "Ga58": [-1.38, 1.38, 1.52], "As65": [0.11, -2.62, 2.63], "As69": [2.61, -0.11, 2.63], "As53": [2.65, -2.65, 0.08], "As39": [-2.75, -0.07, -2.74], "As34": [0.07, 2.75, -2.74], "As56": [-2.78, 2.78, 0.03], "As33": [0.02, -2.89, -2.82], "As37": [2.89, -0.02, -2.82], "As66": [0.03, 2.86, 2.87], "As71": [-2.86, -0.03, 2.87], "As54": [2.92, 2.87, 0.04], "As55": [-2.87, -2.92, 0.04], "Ga73": [-1.37, -1.49, 4.19], "Ga78": [1.49, 1.37, 4.19], "Ga29": [1.44, -1.44, -4.19], "Ga60": [4.2, 1.36, 1.51], "Ga57": [-1.36, -4.2, 1.51], "Ga43": [4.23, -1.5, -1.37], "Ga45": [1.5, -4.23, -1.37], "Ga75": [4.13, -1.33, 4.13], "Ga77": [1.33, -4.13, 4.13], "Ga59": [4.15, -4.15, 1.36]}}, "change of HSE06's formation energy in a cell of twice the area, eV": 0.25, "higher_forms_without_the_electronic_search": {"HSE06": [{"eV_higher": 0.25, "net_spin_moment_mu_B": 1, "new_bonds_angstrom": {"As34–Ga58": 2.67, "As37–Ga58": 2.52, "Ga41–Ga46": 2.75, "Ga46–As56": 2.57, "Ga46–As66": 2.71, "Ga46–As71": 2.5, "As54–Ga58": 2.54}, "broken_bonds_angstrom": {"As34–Ga46": 4.36, "As37–Ga46": 5.75, "Ga46–As54": 4.71, "As56–Ga58": 4.59, "Ga58–As66": 4.26, "Ga58–As71": 5.77}}], "r²SCAN": [{"eV_higher": 0.37, "net_spin_moment_mu_B": 1, "new_bonds_angstrom": {"Ga58–Ga61": 2.79}}]}}, {"charge": "−3", "formation_energy_eV": {"HSE06": 6.26, "HISS": 7.34, "r²SCAN": 5.4}, "in_HSE06": {"net_spin_moment_mu_B": 0, "atoms": [{"atom": "Ga41", "bonds_angstrom": {"Ga61": 2.413, "As55": 2.45, "As33": 2.468, "As39": 2.516}, "bond_angles_degrees": [105.4, 106.0, 107.0, 111.2, 112.7, 113.9], "iao_charge": -0.03, "iao_charge_in_the_clean_stack": 0.08}, {"atom": "Ga46", "bonds_angstrom": {"Ga61": 2.413, "As54": 2.45, "As37": 2.468, "As34": 2.516}, "bond_angles_degrees": [105.4, 106.0, 106.9, 111.2, 112.8, 113.9], "iao_charge": -0.03, "iao_charge_in_the_clean_stack": 0.08}, {"atom": "Ga58", "bonds_angstrom": {"Ga61": 2.417, "As66": 2.454, "As71": 2.454, "As56": 2.522}, "bond_angles_degrees": [104.8, 106.1, 106.1, 112.4, 113.3, 113.3], "iao_charge": -0.03, "iao_charge_in_the_clean_stack": 0.08}, {"atom": "Ga61", "bonds_angstrom": {"Ga46": 2.413, "Ga41": 2.413, "Ga58": 2.417}, "bond_angles_degrees": [112.2, 113.8, 113.8], "iao_charge": -0.04, "iao_charge_in_the_clean_stack": 0.08}, {"atom": "As53", "bonds_angstrom": {"Ga45": 2.427, "Ga43": 2.427, "Ga59": 2.451}, "bond_angles_degrees": [101.1, 101.1, 104.4], "iao_charge": -0.17, "iao_charge_in_the_clean_stack": -0.08}, {"atom": "As65", "bonds_angstrom": {"Ga73": 2.432, "Ga77": 2.442, "Ga57": 2.443}, "bond_angles_degrees": [100.2, 102.1, 102.6], "iao_charge": -0.17, "iao_charge_in_the_clean_stack": -0.08}, {"atom": "As69", "bonds_angstrom": {"Ga78": 2.431, "Ga75": 2.443, "Ga60": 2.443}, "bond_angles_degrees": [100.3, 102.2, 102.6], "iao_charge": -0.17, "iao_charge_in_the_clean_stack": -0.08}], "distances_across_the_defect_angstrom": {"Ga46–Ga61": 2.41, "Ga41–Ga61": 2.41, "Ga58–Ga61": 2.42, "Ga41–Ga46": 4.01, "Ga46–Ga58": 4.05, "Ga41–Ga58": 4.05}, "new_bonds_angstrom": {"Ga41–Ga61": 2.41, "Ga46–Ga61": 2.41, "Ga58–Ga61": 2.42}, "broken_bonds_angstrom": {"As53–Ga61": 3.79, "Ga61–As65": 3.72, "Ga61–As69": 3.72}, "largest_move_of_a_host_atom_angstrom": {"within 5 Å": 2.48, "beyond": 0.2}, "localised_orbitals": [{"eV": 0.39, "spin": "both", "filling": 1.0, "share_on_the_near_atoms": 0.57, "largest_shares": {"Ga61": 0.11, "Ga46": 0.08, "Ga41": 0.08, "As65": 0.07}}, {"eV": 0.62, "spin": "both", "filling": 1.0, "share_on_the_near_atoms": 0.58, "largest_shares": {"Ga61": 0.11, "As53": 0.1, "Ga58": 0.09, "As69": 0.03}}], "included_correction_for_periodic_images_eV": 0.18, "near_atoms_angstrom": {"Ga61": [-0.02, 0.02, 0.02], "Ga46": [1.52, 1.32, -1.32], "Ga41": [-1.32, -1.52, -1.32], "Ga58": [-1.34, 1.34, 1.55], "As65": [0.12, -2.61, 2.65], "As69": [2.61, -0.12, 2.65], "As53": [2.66, -2.66, 0.1], "As34": [0.07, 2.78, -2.77], "As39": [-2.78, -0.07, -2.77], "As56": [-2.78, 2.78, 0.07], "As55": [-2.84, -2.88, 0.02], "As54": [2.88, 2.84, 0.02], "As37": [2.92, -0.04, -2.83], "As33": [0.04, -2.92, -2.84], "As71": [-2.88, 0.0, 2.9], "As66": [0.0, 2.88, 2.91], "Ga57": [-1.36, -4.18, 1.51], "Ga73": [-1.39, -1.48, 4.18], "Ga60": [4.19, 1.36, 1.51], "Ga78": [1.48, 1.39, 4.19], "Ga29": [1.45, -1.45, -4.19], "Ga43": [4.24, -1.52, -1.35], "Ga45": [1.52, -4.24, -1.35], "Ga77": [1.32, -4.14, 4.13], "Ga75": [4.14, -1.32, 4.13], "Ga59": [4.16, -4.16, 1.34]}}, "change of HSE06's formation energy in a cell of twice the area, eV": 0.22, "higher_forms_without_the_electronic_search": {"r²SCAN": [{"eV_higher": 0.39, "net_spin_moment_mu_B": 0, "new_bonds_angstrom": {"Ga41–Ga61": 2.4, "Ga46–As53": 2.44, "Ga46–Ga61": 2.39, "Ga46–As65": 2.52, "Ga46–As69": 2.46, "Ga58–Ga61": 2.39}, "broken_bonds_angstrom": {"As34–Ga46": 5.8, "As37–Ga46": 4.34, "Ga46–As54": 4.38, "As53–Ga61": 4.07, "Ga61–As65": 3.84, "Ga61–As69": 4.07}}, {"eV_higher": 0.9, "net_spin_moment_mu_B": 0, "new_bonds_angstrom": {"Ga41–Ga58": 2.86, "Ga58–Ga61": 2.76}}]}}], "to_add_to_HSE06's_formation_energies_eV": {"with As from GaAs that is in equilibrium with the element Ga": -0.93}, "charges_tried_and_not_held": {"r²SCAN": {"−4": "an electron lay in the stack's own empty states, wholly or in part"}}, "agreement_of_the_functionals": {"formation_energies_of_one_sign": "7 of 7"}, "run_times": ["r²SCAN relaxation in our DFT code, 16 runs (191 to 192 atoms): 116 to 786 s each on 16 vCPUs (AMD EPYC, AMD EPYC 9755, Intel Xeon, Intel Xeon 6975P-C).", "search of the defect's forms with the learned potential PET-MAD, 2 runs (191 atoms): 112 to 182 s each on 16 vCPUs (AMD EPYC).", "r²SCAN single point with a search for lower states in our DFT code (192 atoms): 127 s on 32 vCPUs (AMD EPYC).", "r²SCAN rough single points on the proposed forms in our DFT code, 6 runs (191 atoms): 205 to 625 s each on 16 vCPUs (AMD EPYC, AMD EPYC 9755, Intel Xeon).", "r²SCAN relaxation in our DFT code, 14 runs (191 atoms): 193 to 898 s each on 32 vCPUs (AMD EPYC, Intel Xeon).", "r²SCAN relaxation in our DFT code, 42 runs (191 atoms): 12 to 47 s each on one H100.", "relaxations with a learned potential, and not DFT, 14 runs (191 atoms): 3 to 15 s each on one shared H100.", "r²SCAN single point with a search for lower states in our DFT code, 7 runs (191 atoms): 15 to 18 s each on one H100.", "HSE06 relaxation in our DFT code (192 atoms): 215 s on 32 vCPUs (AMD EPYC).", "HSE06 single point with a search for lower states in our DFT code, 18 runs (191 to 192 atoms): 52 to 78 s each on one H100.", "HSE06 relaxation in our DFT code, 19 runs (191 to 383 atoms): 18 to 274 s each on one H100.", "HISS single point with a search for lower states in our DFT code, 8 runs (191 to 192 atoms): 65 to 76 s each on one H100.", "TASK single point with a search for lower states in our DFT code, 7 runs (191 atoms): 15 to 21 s each on one H100.", "TASK single point with a search for lower states in our DFT code (192 atoms): 129 s on 32 vCPUs (AMD EPYC).", "HSE06 relaxation in our DFT code (384 atoms): 46 s on one H200."]}